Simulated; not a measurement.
{"formula": "Ba2RhAuZn6", "space_group": "Fm-3m", "property": "relaxed structure and formation energy", "method": {"name": "r²SCAN", "program": "dft", "known_error": "On alloys and other crystals with few anions or none in our tests, it missed measured formation enthalpies by 0.05 eV per atom and volumes by 1.5% on average. Its competing phases and elements may have used any of our builds. Put on one zero, their energies agreed within 0.13 meV per atom in nine of ten, but about one magnetic run in fifty ended in another state."}, "notes": ["A learned potential took the relaxation's first steps, and DFT finished it. No distortion of lower symmetry was looked for, except any that an order of spins or orbitals brings, so the crystal may be unstable against one.", "The values with spin–orbit coupling rest on a further run, with no atom moved. All the others leave it out.", "The hull is built from a list of measured and predicted phases of these elements, in the same method. Most of those were relaxed by a learned potential and then loosely by DFT, which in a few left the potential's cell as it was.", "In our tests the cohesive energies of 22 transition metals missed by 0.4 eV per atom on average, and a compound carries its elements' errors in proportion.", "The states at the Fermi level are averaged over about 0.1 eV.", "The formation energy is relative to bcc Ba, fcc Rh, fcc Au and hcp Zn.", "Our list of phases has no other structure of this formula, so none was compared."], "values": {"formation_energy_eV_per_atom": -0.344, "energy_above_hull_meV_per_atom": 80, "cohesive_energy_eV_per_atom": 2.52, "band_gap_eV": 0.0, "states_at_fermi_level_per_eV_per_atom": 0.4, "unenhanced_sommerfeld_coefficient_mJ_per_K2_per_mol_of_atoms": 0.94, "density_g_per_cm3": 6.79, "volume_Å3_per_atom": 23.63, "magnetic_order": "none", "formation_energy_with_spin_orbit_eV_per_atom": -0.353, "band_gap_with_spin_orbit_eV": 0.0, "states_at_fermi_level_with_spin_orbit_per_eV_per_atom": 0.39, "dimensions_of_bonding": 3, "is_polar": false, "nearest_neighbours_Å": {"Rh–Zn": 2.4, "Au–Zn": 2.51, "Ba–Zn": 3.47}, "neighbours": {"Ba": "12 Zn at 3.47 Å [cuboctahedron]", "Rh": "6 Zn at 2.40 Å [octahedron]", "Au": "6 Zn at 2.51 Å [octahedron]", "Zn": "1 Rh at 2.40 Å, 1 Au at 2.51 Å (Rh–Zn–Au 180°), 4 Zn at 3.40 Å and 4 Ba at 3.47 Å"}, "lowest_mixture_of_other_formulas": [{"formula": "BaZn5", "space_group": "Cmcm", "share_of_atoms": 0.4, "formation_energy_eV_per_atom": -0.26, "structure_is_from": "the Materials Project"}, {"formula": "Rh2Zn5", "space_group": "Pbam", "share_of_atoms": 0.233, "formation_energy_eV_per_atom": -0.411, "structure_is_by_analogy": true}, {"formula": "BaAu", "space_group": "Pnma", "share_of_atoms": 0.2, "formation_energy_eV_per_atom": -0.789, "structure_is_from": "the Materials Project"}, {"formula": "BaRhZn3", "space_group": "Imma", "share_of_atoms": 0.167, "formation_energy_eV_per_atom": -0.397, "structure_is_from": "OQMD"}], "energy_above_that_mixture_meV_per_atom": 80}, "structure": {"cell": {"a": 9.814}, "sites": [["Ba", "8c", 0.25, 0.25, 0.25], ["Rh", "4a", 0, 0, 0], ["Au", "4b", 0.5, 0.5, 0.5], ["Zn", "24e", 0.2446, 0, 0]], "relaxed_in": "r²SCAN", "before_relaxation": {"source": "a calculated one from the Alexandria database", "space_group": "Fm-3m", "cell": {"a": 9.939}, "sites": [["Ba", "8c", 0.25, 0.25, 0.25], ["Rh", "4a", 0, 0, 0], ["Au", "4b", 0.5, 0.5, 0.5], ["Zn", "24e", 0.2448, 0, 0]]}}, "notes_on_the_results": {"notes": ["No lower state came from starting with parallel spins.", "With spin–orbit coupling it has no gap, as the last band that the electrons could fill and the next overlap by at least 0.05 eV. Without it there is none, as they overlap by at least 0.06 eV. The two overlaps come from different k-points, so a change in them needn't all be the coupling's. With so many states at the Fermi level, that doesn't mean that it is near a gap."]}, "run_times": {"relaxation_and_ground_state": ["The learned potential PET-MAD, first guess at the structure, which DFT may not use (10 atoms): 12 s on 4 vCPUs (AMD EPYC).", "r²SCAN single point, 5 runs (10 atoms): from 9 s (5×5×5 k-mesh, light settings) to 15 s (7×7×7 k-mesh) on 4 vCPUs (Intel Xeon), summing to 59 s.", "r²SCAN relaxation (10 atoms, 6×6×6 k-mesh, 4 steps): 20 s on 4 vCPUs (Intel Xeon).", "r²SCAN single point with band energies (10 atoms, 6×6×6 k-mesh, bands at 45 k-points): 19 s on 4 vCPUs (Intel Xeon).", "r²SCAN single point with density of states (10 atoms, 5×5×5 k-mesh, 10×10×10 k-mesh for the density of states): 19 s on 4 vCPUs (Intel Xeon).", "r²SCAN+SOC single point with density of states (10 atoms, 5×5×5 k-mesh, 10×10×10 k-mesh for the density of states): 82 s on 16 vCPUs (Intel Xeon).", "r²SCAN+SOC single point with band energies (10 atoms, 5×5×5 k-mesh, bands at 10 k-points): 11 s on 16 vCPUs (Intel Xeon).", "Together these used 33 vCPU-minutes."]}}